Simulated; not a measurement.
{"film": "amorphous In–Ga oxide (In:Ga = 1:1)", "defect": "one H in an oxygen vacancy", "method": "Plane-wave PAW DFT in VASP 6.6.1, with the potentials In_d, Ga_d_GW, Zn, O and H, at 450 eV, in a periodic amorphous cell of about 72 metal atoms, made self-consistent at the one k-point (¼, ¼, ¼). Each run begins with a rough one in PBEsol, which in a charged cell gives a BRMIX warning, as it starts from neutral atoms. Every run is a single point at a structure that r²SCAN relaxed in our DFT code, in a cell that a learned potential had quenched. A defect's structure is a minimum from a search about one site. It needn't be the lowest there, nor its charge the stable one. The cell has one defect for about 100 O, and a uniform background cancels any charge. Its O are matched to the perfect film's by the least movement, which also names any vacant site, and a distance from the defect is from the nearest of that site and its H. r²SCAN and LAK are meta-GGAs, and HSE06 is a screened hybrid. A quadrupole coupling, as NMR sees it, is C_Q = eQV_zz/h, where V_zz is the largest principal value in size of the electric field gradient at the nucleus, with the atoms at rest and no spin. η is that tensor's asymmetry, from 0 to 1, and near 1 the sign of C_Q means little. Q is 2.85783 for ²H, −25.58 for ¹⁷O, 772 for ¹¹⁵In, 107 for ⁷¹Ga and 122 for ⁶⁷Zn, in mb (Pyykkö, Mol. Phys. 116, 1328, 2018), the last good to 8%. The cores are frozen, so their polarisation is left out. The atoms described are any H, any hydroxyl's O, the nearest metal to any H on metal and, where electrons are trapped, the nearby metal or pair of metals whose spheres gain most s electrons in r²SCAN. Beside an H, those must also match the metals that hold the electrons in our DFT code. If that leaves no O or no metal, the most changed one is added, which is that within 4 Å whose 1s level the defect moves most, up or down. In, Ga and Zn count as bonded to O within 2.65, 2.35 and 2.5 Å, and to H within 2.45, 2.2 and 2.25, and H to O within 1.3.", "film's_making": "The film is modelled by 8 cubic, periodic and stoichiometric cells of 180 atoms, with no surface and no hydrogen of their own. A learned potential cooled each from a melt, at 10 K/ps from 1,900 to 700 K, at no pressure. r²SCAN relaxed the cells to zero pressure, though a cube keeps a shear stress of about 1 GPa, and aged them: it put a vacancy (neutral, and +2) or a proton at each O, or a hydride beside each metal atom, relaxed, undid that and relaxed again, and kept any form that was over 0.04 eV lower with no O–O or metal–metal bond. A wider search can still find lower ones. A sputtered or ALD film isn't made so, and its structure may differ.", "known_errors": "Against PySCF's r²SCAN with all electrons in 11 small molecules, the gradients at In, Ga and Zn were on average 10 to 12% too small with the usual potentials, and 2 to 4% with semicore ones, which free the next s and p shells. With either they were about 4% too small at O, and 3% too large at H. In four cells of amorphous InGaZnO₄, semicore potentials raised In's by 10%, Ga's by 9% and Zn's by 4%. No value here is corrected for that. In five defects' cells with the usual potentials, a cutoff of 600 eV or four k-points moved an element's in r²SCAN by under 1% on average. No larger cell was tried, and no second code has repeated a film.", "lab_check": "Against seven measured couplings of Zn, Ga and O in crystalline oxides and hydroxides, r²SCAN's median miss was 20%, which misses our bar of 15%, LAK's 20% and HSE06's 18%. r²SCAN's were 20 to 26% too small at three Ga, 43% at the one Zn, and up to 17% too large at three O. With semicore potentials, which we tried afterwards, its median miss was 18%. We found none at In or H, or in a film.", "series": "Quadrupole couplings: single H atoms in oxygen vacancies in amorphous In–Ga oxide (In:Ga = 1:1)", "cell": {"name": "cell 2, site 102", "atoms_with_no_defect": "In36 Ga36 O108", "side_Å": 13.21, "film's_density_g/cm³": 6.02}, "charge": "−1", "hydrogen_is": "H on metal", "metals_about_the_vacant_site_in_the_perfect_film": "In3Ga", "atoms_within_4_Å_of_the_defect_or_described_below,_by_their_numbers_in_this_cell,_xyz_in_Å": "the vacant site: 2.87 0.85 1.22; H 179: 0.00 0.00 0.00; Ga 38: -1.34 -0.30 -0.79; Ga 64: 4.42 0.87 0.56; In 22: 2.71 -0.81 1.94; In 25: 0.57 1.75 0.82; O 151: 0.92 0.22 2.17; O 97: -0.42 0.58 -2.44; O 92: 1.84 1.94 -0.84; O 110: -1.19 -2.09 -1.07; O 82: -2.49 -0.35 0.83; Ga 53: 1.42 0.68 -2.13; O 171: 1.83 -1.13 -1.62; In 33: -1.20 -0.39 2.50; O 127: -0.98 2.65 -0.57; O 121: -1.17 1.80 2.11; O 84: 5.68 1.86 1.69; In 28: 0.31 -3.03 0.08; O 167: -2.72 0.79 -1.42; O 129: 5.00 1.56 -1.10; O 102: 5.61 -0.58 0.13; O 124: 1.33 3.75 0.91; O 157: -0.69 -2.56 2.01; O 137: 5.00 -0.20 3.73; O 122: 2.16 -2.59 0.79; O 174: 4.30 -2.26 2.01; Ga 41: 5.50 1.55 3.51; In 15: -2.88 2.04 0.42; O 86: 4.22 2.76 4.00; O 83: 2.17 -1.65 3.90; Ga 62: 2.25 3.92 -0.82; Ga 67: -1.80 2.25 -2.39; In 19: 3.91 -1.24 -2.00", "about_this_form": ["A wider search in r²SCAN has since found a lower form at this site and charge.", "The perfect film here is a lower form of the cell, to which the search for this defect led.", "Its H is bonded as at charge +1, and metals nearby trap the two further electrons. Except in Ga-rich films with no In, such forms nearly always lie over their site's form at +1 in HSE06, even with the Fermi level at the conduction edge."], "nuclei": [{"nucleus": "²H of atom 179", "is": "an H on metal", "neighbours_(and_how_many_O_each_metal_has)": "Ga at 1.59 Å (4 O), In at 2.01 Å (5 O); nearest O at 2.37 and 2.54 Å", "C_Q_MHz": {"r²SCAN": 0.075, "LAK": 0.078, "HSE06": 0.076}, "η": {"r²SCAN": 0.14, "LAK": 0.14, "HSE06": 0.16}}, {"nucleus": "¹⁷O of atom 102", "is": "the most changed O within 4 Å", "neighbours_(and_how_many_O_each_metal_has)": "Ga at 1.93 Å (3 O), Ga at 1.93 Å (6 O), In at 2.19 Å (6 O)", "from_the_defect_Å": 3.29, "in_the_perfect_film": "Ga at 1.87 Å (4 O), Ga at 1.98 Å (6 O), In at 2.21 Å (6 O)", "moved_from_there_Å": 0.26, "in_the_perfect_film_in_r²SCAN": {"C_Q_MHz": 2.33, "η": 0.89}, "C_Q_MHz": {"r²SCAN": -2.29, "LAK": -2.17, "HSE06": -2.35}, "η": {"r²SCAN": 0.86, "LAK": 0.81, "HSE06": 0.89}}, {"nucleus": "⁷¹Ga of atom 38", "is": "the nearest metal to an H on metal", "neighbours": "O at 1.81, 1.87, 1.99 and 2.08 Å; H at 1.59 Å; nearest metal Ga at 3.04 Å", "from_the_defect_Å": 1.58, "in_the_perfect_film": "O at 1.82, 1.88, 1.90, 2.00 and 2.08 Å; nearest metal Ga at 2.99 Å", "moved_from_there_Å": 0.03, "in_the_perfect_film_in_r²SCAN": {"C_Q_MHz": -16.5, "η": 0.6}, "C_Q_MHz": {"r²SCAN": 15.5, "LAK": 15.8, "HSE06": 16.2}, "η": {"r²SCAN": 0.92, "LAK": 0.9, "HSE06": 0.87}}, {"nucleus": "⁷¹Ga of atom 64", "is": "a metal with a share of the trapped electrons", "neighbours": "O at 1.89, 1.93 and 1.96 Å; nearest metal In at 2.77 Å", "from_the_defect_Å": 1.69, "in_the_perfect_film": "O at 1.82, 1.82, 1.87 and 1.88 Å; nearest metal Ga at 2.84 Å", "moved_from_there_Å": 0.33, "s_electrons_gained_in_r²SCAN": 0.13, "in_the_perfect_film_in_r²SCAN": {"C_Q_MHz": -17.7, "η": 0.26}, "C_Q_MHz": {"r²SCAN": -26.5, "LAK": -28.1, "HSE06": -27.6}, "η": {"r²SCAN": 0.12, "LAK": 0.11, "HSE06": 0.11}}], "other_atoms_within_4_Å": {"columns": "the atom (and its neighbours), its distance from the defect in Å, C_Q in MHz in the perfect film in r²SCAN, the same here in r²SCAN, LAK and HSE06, and η here in r²SCAN", "rows": ["In 22 (4 O) 1.82 254 296 300 315 0.33", "In 25 (5 O and 1 H, was 6 O) 2.02 -268 -256 -253 -271 0.88", "O 151 (In3, was In3Ga) 2.26 4.03 3.96 3.57 4.21 0.15", "O 97 (InGa3) 2.54 2.20 -3.44 -3.33 -3.53 0.37", "O 92 (InGa2) 2.55 5.09 4.52 4.26 4.71 0.84", "O 110 (In2Ga) 2.63 4.10 5.54 5.19 5.74 0.09", "O 82 (In3Ga) 2.65 2.14 -1.96 -1.83 -2.06 0.80", "Ga 53 (4 O, was 5 O) 2.65 17.7 26.5 26.7 27.2 0.56", "O 171 (InGa2) 2.69 4.42 4.03 3.85 4.13 0.27", "In 33 (6 O) 2.80 -161 -176 -176 -185 0.25", "O 127 (In3Ga) 2.88 1.69 2.75 2.67 2.79 0.88", "O 121 (In4, was In3) 3.02 4.09 -3.29 -3.14 -3.46 0.49", "O 84 (Ga3) 3.03 5.79 5.60 5.20 5.79 0.49", "In 28 (5 O, was 6 O) 3.05 -185 -175 -176 -186 0.19", "O 167 (In2Ga2) 3.17 2.16 2.27 2.17 2.35 0.34", "O 129 (Ga3) 3.24 5.17 5.00 4.70 5.16 0.49", "O 124 (In2Ga2) 3.29 2.56 2.50 2.30 2.56 0.24", "O 157 (In3Ga) 3.33 -1.81 -1.37 -1.30 -1.42 0.85", "O 137 (InGa2) 3.46 4.84 4.70 4.45 4.91 0.15", "O 122 (In2Ga) 3.46 5.03 5.35 4.98 5.63 0.43", "O 174 (In3Ga) 3.51 1.44 1.57 1.53 1.70 0.92", "Ga 41 (4 O) 3.56 14.9 10.4 10.5 10.8 0.75", "In 15 (7 O, was 6 O) 3.56 -225 221 219 231 0.67", "O 86 (In2Ga) 3.64 5.31 5.13 4.68 5.40 0.57", "O 83 (In2Ga) 3.73 5.21 3.78 3.62 3.93 0.34", "Ga 62 (5 O) 3.74 10.7 12.7 12.7 13.2 0.57", "Ga 67 (6 O) 3.74 -15.8 -14.6 -14.7 -15.2 0.46", "In 19 (5 O) 3.98 -426 -376 -373 -399 0.68"]}, "run_times": ["r²SCAN ground state, with core levels and field gradients, in VASP, 2 runs (180 atoms): 467 to 583 s each on 16 vCPUs (Intel Xeon).", "LAK ground state, with core levels and field gradients, in VASP (180 atoms): 718 s on 16 vCPUs (Intel Xeon).", "HSE06 ground state, with core levels and field gradients, in VASP (180 atoms): 3,480 s on 16 vCPUs (Intel Xeon)."]}